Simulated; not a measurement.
{"formula": "C18H18Br2O10", "space_group": "P-1", "property": "spin–orbit splittings at the band edges", "method": {"name": "r²SCAN with spin–orbit coupling", "program": "dft", "known_error": "In our tests on 11 semiconductors with no atom heavier than tellurium, r²SCAN's split-off energies were typically 5% under the measured ones (in Carrier and Wei, arXiv:cond-mat/0403409), while its gaps are usually too narrow, and its spin splittings have had only one test against measurement (Sakano et al., arXiv:1205.3005)."}, "notes": ["The bands, and so the gap, were made self-consistent with spin–orbit coupling, with no atom moved.", "The crystal has an inversion, which with time reversal keeps every level twofold, so no band's spins are split.", "Coordinates of k are in the reciprocal axes of the conventional cell.", "The remaining notes are on the crystal's structure and ground state.", "In a crystal of molecules, the gap in r²SCAN+rVV10 was typically 35 to 45% narrower than by G₀W₀ in our tests."], "values": {"r²SCAN_gap_without_the_coupling_eV": 2.99, "r²SCAN_gap_with_the_coupling_eV": 2.99, "valence_top_at": "near k = (−0.5, 0.33, 0.17)", "conduction_bottom_at": "zone-boundary point k = (0, 0, 0.5)", "valence_spin_splitting_meV": 0, "valence_spin_splitting_coefficient_α_eV_Å": 0, "conduction_spin_splitting_meV": 0, "conduction_spin_splitting_coefficient_α_eV_Å": 0}, "structure": {"cell": {"a": 4.226, "b": 10.176, "c": 11.984, "alpha": 110.01, "beta": 97.43, "gamma": 97.27}, "sites": [["C", "2i", -0.0061, 0.1798, 0.1849], ["C", "2i", 0.0263, 0.0382, 0.157], ["C", "2i", 0.1895, 0.2841, 0.2902], ["C", "2i", 0.2448, -0.0005, 0.2312], ["C", "2i", 0.3205, 0.935, 0.5888], ["C", "2i", 0.3512, 0.3605, 0.977], ["C", "2i", 0.407, 0.4154, 0.8777], ["C", "2i", 0.4102, 0.2474, 0.3635], ["C", "2i", 0.4434, 0.1049, 0.3362], ["H", "2i", -0.0203, 0.8745, 0.4535], ["H", "2i", 0.1242, 0.0413, 0.9238], ["H", "2i", 0.1112, 0.3735, 0.9997], ["H", "2i", 0.2354, 0.6902, 0.8662], ["H", "2i", 0.2145, 0.3631, 0.7984], ["H", "2i", 0.3578, 0.6031, 0.1479], ["H", "2i", 0.3725, 0.249, 0.9497], ["H", "2i", 0.4315, 0.8566, 0.2643], ["H", "2i", 0.4406, 0.6716, 0.5564], ["O", "2i", 0.1398, 0.8324, 0.4939], ["O", "2i", 0.2242, 0.792, 0.8899], ["O", "2i", 0.2609, 0.8613, 0.2014], ["O", "2i", 0.2883, 0.0623, 0.613], ["O", "2i", 0.4043, 0.5643, 0.9173], ["Br", "2i", 0.1355, 0.4762, 0.3322]], "relaxed_in": "r²SCAN+rVV10", "starting_structure": "a measured one from the Crystallography Open Database"}, "ground_state": {"method": "r²SCAN+rVV10", "program": "dft", "energy_above_hull_meV_per_atom": 218, "magnetic_order": "none"}, "notes_on_the_results": {"notes": ["Without the coupling, neither edge is a threefold level that lies clear of the other bands, so no split-off energy is given.", "The remaining notes are on the crystal's structure and ground state.", "Its volume ends 6% smaller than in the measured structure from which it began. The calculation leaves out thermal and zero-point expansion."]}, "run_times": {"this_property": ["r²SCAN single point, 2 runs (48 atoms): 10 s (24 k-points) and 21 s (96 k-points) on 16 vCPUs (Intel Xeon).", "r²SCAN single point with band energies, 2 runs (48 atoms, 24 k-points): 19 s (bands at 44 k-points) and 51 s (bands at 108 k-points) on 16 vCPUs (Intel Xeon).", "r²SCAN+SOC single point with band energies (48 atoms, 24 k-points, with a search for the band edges over many further k-points): 37 s on 16 vCPUs (Intel Xeon).", "Together these used 37 vCPU-minutes."]}}